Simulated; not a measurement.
{"formula": "KAu3Sn3", "space_group": "Pmmn", "property": "Mössbauer parameters", "of": {"nucleus": "119Sn"}, "method": {"name": "r²SCAN", "program": "dft", "known_error": "In our tests its isomer shifts missed 27 measured ones by 0.12 mm/s on average, and its splittings were typically a quarter off, and too large for tin(II)."}, "notes": ["The parameters are for atoms at rest. Velocities are for the γ ray of 23.87 keV. The splitting has the sign of eQVzz, for the excited level's tabulated quadrupole moment Q of −132 mb (Stone, IAEA, INDC(NDS)-0833, 2021). A site's number counts its element's sites in the structure's order.", "The isomer shift is against CaSnO₃ or SnO₂, from the density at the nucleus by a straight line that is fitted to the measured shifts of 27 sites. How well it ranks similar crystals hasn't been tested.", "Spin–orbit coupling is left out, which can move the gradients at and beside Au and Sn. In our tests it moved some heavy elements' by next to nothing, and Bi's in Bi₂Se₃ by over half."], "values": {"sites": {"Sn1": {"isomer_shift_mm_per_s": 2.28, "quadrupole_splitting_mm_per_s": -0.6, "Vzz_1e21_V_per_m2": 7.05, "asymmetry": 0.36, "Vzz_axis": "along c (towards a neighbouring Au)"}, "Sn2": {"isomer_shift_mm_per_s": 2.41, "quadrupole_splitting_mm_per_s": 0.37, "Vzz_1e21_V_per_m2": -4.49, "asymmetry": 0.08, "Vzz_axis": "at 35° to its shortest bond (to Au)"}}, "mean_isomer_shift_mm_per_s": 2.36}, "structure": {"origin_choice": 2, "cell": {"a": 4.67, "b": 7.756, "c": 9.405}, "sites": [["K", "2a", 0.25, 0.25, 0.2359], ["Au", "2b", 0.25, 0.75, 0.4258], ["Au", "4e", 0.25, 0.0361, 0.9157], ["Sn", "2b", 0.25, 0.75, 0.1112], ["Sn", "4e", 0.25, 0.0464, 0.6213]], "relaxed_in": "r²SCAN", "starting_structure": "a measured one from the Crystallography Open Database"}, "ground_state": {"method": "r²SCAN", "program": "dft", "energy_above_hull_meV_per_atom": 0, "magnetic_order": "none"}, "notes_on_the_results": {"notes": ["At Sn1, a coarser mesh of k-points changes the quadrupole splitting by 0.04 mm/s.", "At Sn2, a coarser mesh of k-points changes the quadrupole splitting by 0.02 mm/s.", "By Löwdin's projections, Sn1's valence shell holds 1.70 s and 2.82 p electrons, of which the p orbital along the axis of Vzz holds 0.88 electrons, and the two across it 0.97 each on average; Sn2's valence shell holds 1.66 s and 2.73 p electrons, of which the p orbital along the axis of Vzz holds 0.96 electrons, and the two across it 0.88 each on average. These counts move charge from anions to cations, so they compare only between sites with like neighbours, and to about 0.03 electron. In our tests an imbalance of under 0.2 electron followed the gradient poorly. In a few test crystals an s electron was worth about +3.6 mm/s of shift, and a p electron −0.4."]}, "run_times": {"this_property": ["r²SCAN single point with electric field gradients, 2 runs (14 atoms): 14 s (280 k-points) and 21 s (540 k-points) on 16 vCPUs (AMD EPYC).", "r²SCAN single point (14 atoms, 280 k-points): 23 s on 16 vCPUs (AMD EPYC).", "Together these used 15 vCPU-minutes."]}}